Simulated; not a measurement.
{"formula": "YCu4In6", "space_group": "I-42m", "property": "orbital make-up of the electronic states", "method": {"name": "r²SCAN, with Löwdin's projections of the states", "program": "our DFT code", "known_error": "In our tests on 61 crystals, our DFT code and VASP agreed within 0.05 eV on a centre and 1 point on a share nine times in ten, but another choice of orbitals often changes a share by 10 to 60% of itself, and typically moves a centre by 0.1 eV, or by 0.3 for an early metal's d and 0.7 for a metal's p."}, "notes": ["Our DFT code projects the states on free atoms' orbitals, made orthogonal by Löwdin's method, and our own script averages over energy, so counts and shares are approximate.", "A shell's centre is the mean energy of the middle 80% of its filled states, over all its element's atoms, and its marks are the means around their 10% and 90% points. Its count includes its share of the bonds, so a formally empty shell has one too.", "Energies are from the Fermi level, and states are counted down to −12 eV, or −17 for Y 4d, In 5s and In 5p. A shell may have gaps between its marks, so its centre is a mean and needn't be a level. Weight in a distant band can pull a mark far out, and the centre too.", "Densities of states are of both spins, and are converged to about 5%, except beside narrow peaks and in dips. Those at the Fermi level are averaged over about 0.1 eV, so beside a steep edge they take in its tail.", "The rest of the states lies in shells that aren't named, such as most elements' outer s, or in no orbital, as between the atoms. Most metals' empty p shells aren't projected on, so their neighbours' counts and shares take in part of that weight.", "The d shell of Y is wide enough to take in part of the neighbours' states, so its weight in the filled states and at the Fermi level can be too high.", "These states are calculated without spin–orbit coupling, which would split In 5p."], "values": {"filled_shells": {"Y 4d": {"electrons_per_atom": 2.2, "centre_eV": -2.27, "lower_mark_eV": -6.3, "upper_mark_eV": -0.3}, "Cu 3d": {"electrons_per_atom": 9.7, "centre_eV": -3.86, "lower_mark_eV": -4.8, "upper_mark_eV": -3.0}, "In 5s": {"electrons_per_atom": 1.2, "centre_eV": -5.88, "lower_mark_eV": -8.9, "upper_mark_eV": -1.9}, "In 5p": {"electrons_per_atom": 2.2, "centre_eV": -3.51, "lower_mark_eV": -7.7, "upper_mark_eV": -0.9}}, "states_at_the_fermi_level_per_eV_per_atom": 0.27, "mean_states_per_eV_per_atom_in_ranges_from_the_fermi_level": {"−1.5 to 0 eV": 0.32, "−0.3 to 0 eV": 0.28, "0 to 0.3 eV": 0.35, "0 to 1.5 eV": 0.42}, "shares_at_the_fermi_level_percent": {"In 5p": 44, "In 5s": 20, "Y 4d": 19, "Cu 3d": 9, "the rest": 8}, "states_at_the_fermi_level_per_eV_per_atom_of_its_element": {"Y 4d": 0.58, "Cu 3d": 0.07, "In 5s": 0.099, "In 5p": 0.22}}, "structure": {"cell": {"a": 6.764, "c": 9.638}, "sites": [["Y", "2a", 0, 0, 0], ["Cu", "8i", 0.16, 0.16, 0.4327], ["In", "4c", 0, 0.5, 0], ["In", "8i", 0.1878, 0.1878, 0.7148]], "relaxed_in": "r²SCAN", "starting_structure": "a calculated one from the Alexandria database"}, "ground_state": {"method": "r²SCAN", "program": "our DFT code", "energy_above_hull_meV_per_atom": 44, "magnetic_order": "none"}, "notes_on_the_results": {"notes": ["Within 1.5 eV of the Fermi level the density of states, per eV and atom and averaged over about 0.1 eV, is highest (0.61) at −1.45 eV. Within 1.5 eV of the Fermi level it is lowest (0.23) at −1.00 eV."]}, "run_times": {"this_property": ["Our DFT code, r²SCAN single point with density of states (11 atoms, 8×8×8 k-mesh, 14×14×14 k-mesh for the density of states): 62 s on 16 vCPUs (AMD EPYC)."]}}